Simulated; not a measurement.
{"formula": "K2PtCl6", "space_group": "Fm-3m", "property": "point defect", "of": {"defect": "interstitial K"}, "method": {"name": "HSE06 supercell at one k-point, with the atoms held where r²SCAN+rVV10 left them after a search in PBEsol, and corrected for its size", "program": "VASP 6.6.1, with our DFT code for the band gap and the permittivities, and pydefect 0.10.1 for the correction"}, "notes": ["Charges from +1 to −1 were calculated, in a supercell of 54 atoms whose images lie 11.8 Å apart. There, at one mean-value k-point, away from Γ, VASP relaxed seven defect structures with PBEsol, and then, with r²SCAN+rVV10, the best at each charge that the defect held. A relaxation stops, often at its first step in the second functional, once it is predicted to gain under 4 meV more in the first or 8 meV in the second, and that gain is counted. One that runs out of steps may have up to 50 meV left. The size correction (after Kumagai and Oba) uses a static permittivity of 6.7.", "Only its likeliest places were calculated, so a lower one may have been missed. Only the nearest neighbours are listed, so longer bonds may be left out.", "In such a compound of Pt, HSE06's gap may be too wide as well as too narrow, and the levels' depths err with it.", "The remaining notes are on the crystal's structure and ground state.", "In our tests on compounds of Rh, Ir, Pd, Pt or Au with oxygen or a halogen, the gap in r²SCAN+rVV10 was typically 30 to 50% narrower than HSE06's, which may itself be too wide.", "With spin–orbit coupling a gap in r²SCAN+rVV10 is usually too narrow, so it needn't be nearer the real one than the gap without."], "caution": "Some of these results are doubtful; see the notes after them.", "structure": {"cell": {"a": 9.661}, "sites": [["K", "8c", 0.25, 0.25, 0.25], ["Pt", "4a", 0, 0, 0], ["Cl", "24e", 0.2407, 0, 0]], "relaxed_in": "r²SCAN+rVV10", "starting_structure": "a measured one from the Crystallography Open Database"}, "values": {"host_band_gap_eV": 3.07, "stable_charges": [1, 0], "further_charges_may_be_stable": true, "transition_levels": [{"charges": "+1/0", "above_valence_band_eV": null, "below_conduction_band_eV": null}]}, "ground_state": {"method": "r²SCAN+rVV10", "program": "our DFT code", "energy_above_hull_meV_per_atom": 0, "magnetic_order": "none"}, "notes_on_the_results": {"notes": ["VASP then ran HSE06 on two of the defect's structures and on the perfect cell, with the atoms held. Those are the states that were stable in r²SCAN or might become so, and the hybrid hasn't tested any other charge. The valence-band top is the perfect cell's highest level, moved by r²SCAN's step from its k-point to the true top, and the gap of 3.1 eV is HSE06's by our DFT code. These values leave out spin–orbit coupling, which narrows the ground state's gap by 0.13 eV.", "As the Fermi level rises through the gap, the defect's charge goes from +1 to 0. (+1/0) isn't settled: at a charge of 0, the study in r²SCAN, with self-interaction taken out, traps its electron, and the hybrid binds it less than that study does, and by under 0.6 eV if at all, on a structure from that study. It isn't known whether the defect can turn negative.", "Counting from the valence-band top, the study from r²SCAN+rVV10's energies, in the same gap, has (+1/0) at 2.21 eV. That study's energy at a charge of 0 isn't plain r²SCAN's, whose self-interaction tends to spread a carrier. The trapped electron's energy is taken from its orbital, as calculated in the same structure without that carrier.", "At a charge of +1, it has 7 Cl at 2.86 to 3.20 Å and 1 K at 2.88 Å, and one K atom has moved 1.2 Å away from it.", "With self-interaction taken out, the study in r²SCAN traps an electron 0.86 eV from the conduction-band bottom, at a charge of 0. Methods can differ by half an eV or more on such a carrier, even on one structure.", "These further numbers aren't settled. A state at a charge of 0 isn't counted, since a carrier is bound less than in r²SCAN with its self-interaction taken out. If it is counted, then by HSE06's own states, at +1 and 0, (+1/0) lies 0.24 eV below the conduction-band bottom.", "No starting structure put a second electron into the first one's distortion, so a state with two may lie lower than any here, which would deepen its level or add one.", "The remaining notes are on the crystal's structure and ground state.", "An estimate puts this formula's other structure higher. It rests on a stored DFT result in our DFT code's r²SCAN, shifted by a fit to the scale of our DFT code's r²SCAN+rVV10. Only the shift depends on a structure that a learned potential relaxed."], "on_the_method": {"known_error": "This sort of defect wasn't checked systematically, but donors' levels deeper than 0.1 eV were 0.3 eV from measured ones on average, and anion vacancies' 0.5 eV."}}, "run_times": {"this_property": ["Our DFT code, r²SCAN single point, 2 runs (9 atoms): 4 s (4×4×4 k-mesh) and 6 s (6×6×6 k-mesh) on 4 vCPUs (AMD EPYC).", "Our DFT code, r²SCAN single point with band energies, 2 runs (9 atoms, 4×4×4 k-mesh): 5 s (bands at 20 k-points) and 6 s (bands at 3 k-points) on 4 vCPUs (AMD EPYC).", "Our DFT code, HSE06 single point (9 atoms, 4×4×4 k-mesh): 14 s on 16 vCPUs (Intel Xeon).", "Our DFT code, r²SCAN single point with band energies (9 atoms, 5×5×5 k-mesh, bands at 4 k-points): 5 s on 4 vCPUs (Intel Xeon).", "Our DFT code, r²SCAN DFPT Γ-point phonons, permittivity and Born charges with their ground state (9 atoms, 4×4×4 k-mesh, further k-points of its own for the field's response): 19 s on 16 vCPUs (Intel Xeon).", "pydefect, finite-size charge corrections, 10 runs: 2 to 3 s each on 4 vCPUs, summing to 24 s.", "Its runs, timed or not, include those on the perfect crystal, and the semilocal search for the defect's structures."]}}